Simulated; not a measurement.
{"formula": "BaMgGe", "space_group": "P4/nmm", "property": "Seebeck coefficient against doping and temperature", "of": {"carriers": "electrons"}, "method": {"name": "Boltzmann equation at a constant relaxation time, on HSE06's bands with spin–orbit coupling, as our own script fitted them to its levels and r²SCAN's", "program": "The DFT code and BoltzTraP2 26.3.1", "known_error": "In our tests on five undoped semimetals at 300 K, it had the wrong sign in two, and missed the measured coefficients by 8 to 79 μV/K, while it gave another, Fe₂VAl, a false gap of about 1 eV. In later tests with the DFT code on ScAs and WSi₂, whose bands overlap by over 1 eV, it had the right signs, and missed their small coefficients by up to 7 μV/K. Our only test on a doped crystal whose bands overlap by over 0.1 eV in r²SCAN was Cu₃SbSe₄, which is really a semiconductor, and there it missed measured coefficients by up to 370 μV/K."}, "notes": ["BoltzTraP2 interpolated the bands from 451 k-points that symmetry leaves distinct, and misses further points near the edges by about 4 meV.", "Each mass is that of one parabolic band with as many electrons and the same conductivity or Seebeck coefficient. Those are of the electrons alone, and count the undoped crystal's own among them.", "The values without an axis are for grains of all orientations side by side.", "While one sign of carrier conducts, the coefficient depends on how the relaxation time changes with energy, and not on its length. The second set of values has scattering in proportion to the density of states, which in doped crystals missed measurements by more, nearly always falling short, and sometimes had the wrong sign. Among undoped semimetals it had the measured sign in CoSi, NbP, NbAs, TaAs and ScAs, but on r²SCAN's bands not in Fe₂VAl.", "Doping only moves the Fermi level in the static crystal's bands, which is crude at 10²¹ per cm³. Phonon drag and polarons are left out, and whether the crystal can be so doped or so heated isn't calculated."], "caution": "Some of these results are doubtful; see the notes after them.", "structure": {"origin_choice": 2, "cell": {"a": 4.675, "c": 7.899}, "sites": [["Ba", "2c", 0.25, 0.25, 0.3379], ["Mg", "2a", 0.75, 0.25, 0], ["Ge", "2c", 0.25, 0.25, 0.795]], "relaxed_in": "r²SCAN", "starting_structure": "a measured one from the Crystallography Open Database"}, "values": {"net_doping_per_cm3": [1e+18, 1e+19, 1e+20, 1e+21], "seebeck_coefficient_microvolt_per_K": {"300 K": [14, 14, 11, -16], "600 K": [25, 24, 15, -34], "900 K": [31, 30, 17, -52]}, "seebeck_coefficient_with_scattering_by_density_of_states_microvolt_per_K": {"300 K": [4, 4, -1, 14], "600 K": [0, -1, -10, 16], "900 K": [-5, -5, -13, 15]}, "seebeck_coefficient_by_axis_microvolt_per_K": {"a": {"300 K": [17, 17, 14, -15], "600 K": [32, 31, 21, -33], "900 K": [41, 39, 26, -49]}, "c": {"300 K": [-8, -8, -6, -18], "600 K": [-18, -18, -19, -39], "900 K": [-32, -32, -35, -63]}}, "conductivity_over_relaxation_time_1e18_per_ohm_m_s": {"300 K": [24, 24, 22, 47], "600 K": [25, 25, 24, 47], "900 K": [27, 27, 26, 46]}, "conductivity_over_relaxation_time_by_axis_1e18_per_ohm_m_s": {"a": {"300 K": [31, 31, 28, 58], "600 K": [33, 33, 30, 58], "900 K": [36, 36, 34, 57]}, "c": {"300 K": [10, 10, 11, 23], "600 K": [10, 10, 11, 24], "900 K": [10, 10, 11, 24]}}, "undoped_seebeck_coefficient_microvolt_per_K": {"300 K": 14, "600 K": 25, "900 K": 31}, "undoped_seebeck_coefficient_with_scattering_by_density_of_states_microvolt_per_K": {"300 K": 4, "600 K": 0, "900 K": -5}, "undoped_seebeck_coefficient_by_axis_microvolt_per_K": {"a": {"300 K": 17, "600 K": 32, "900 K": 41}, "c": {"300 K": -8, "600 K": -18, "900 K": -32}}, "undoped_conductivity_over_relaxation_time_1e18_per_ohm_m_s": {"300 K": 24, "600 K": 25, "900 K": 27}, "undoped_conductivity_over_relaxation_time_by_axis_1e18_per_ohm_m_s": {"a": {"300 K": 31, "600 K": 33, "900 K": 36}, "c": {"300 K": 10, "600 K": 10, "900 K": 10}}, "undoped_carriers_of_each_sign_per_cm3": {"300 K": 1.3e+20, "600 K": 1.5e+20, "900 K": 1.7e+20}, "fermi_level_above_the_conduction_band_bottom_eV": {"300 K": [0.2, 0.21, 0.25, 0.69], "600 K": [0.21, 0.21, 0.25, 0.68], "900 K": [0.21, 0.22, 0.26, 0.65]}, "conductivity_mass_in_electron_masses": {"300 K": [0.3, 0.31, 0.35, 0.6], "600 K": [0.33, 0.33, 0.36, 0.6], "900 K": [0.36, 0.37, 0.39, 0.61]}, "seebeck_mass_in_electron_masses": {"300 K": [0.29, 0.28, 0.29, 0.52], "600 K": [0.31, 0.32, 0.32, 0.57], "900 K": [0.34, 0.34, 0.35, 0.6]}, "highest_power_factor_over_relaxation_time_1e10_W_per_m_K2_s": {"300 K": 1.2, "600 K": 5.5, "900 K": 12}, "doping_at_that_power_factor_per_cm3": {"300 K": 1e+21, "600 K": 1e+21, "900 K": 1e+21}, "seebeck_coefficient_at_that_power_factor_microvolt_per_K": {"300 K": -16, "600 K": -34, "900 K": -52}, "overlap_of_these_bands_eV": 0.35}, "ground_state": {"method": "r²SCAN", "program": "dft", "energy_above_hull_meV_per_atom": 0, "magnetic_order": "none"}, "notes_on_the_results": {"notes": ["The bands are r²SCAN's, corrected by a fit to HSE06's own levels at 56 k-points. Near the edges the fit misses a point that is left out of it by about 5 meV, on average.", "The bands have an overlap of 0.35 eV, against an overlap of 0.33 eV in r²SCAN with spin–orbit coupling. A narrow gap or an overlap can change much with the method, and these results with it.", "Within 0.3 eV of their bottom, the conduction bands have minima at a point near k = (0.06, 0.05, 0) (4 valleys). Here k is in the reciprocal axes of the conventional cell. Valleys with a barrier of under 15 meV between them count as one.", "If the real crystal has a gap, even HSE06 may leave it too narrow or closed, since the structure was relaxed without one, which can move the bonds that set it.", "The undoped crystal's own electrons and holes change the coefficient by 10 μV/K or more up to 10²⁰ per cm³ at 300 K, up to 10²⁰ at 600 K and up to 10²⁰ at 900 K, and the second set's often at heavier doping and lower temperature too. Those values, of which some even have their sign reversed, hang on the overlap, and on giving electrons and holes the same relaxation time.", "The undoped values hang on the overlap, and the coefficient above all on the assumption that electrons and holes have the same relaxation time. At 900 K the two sets disagree even in its sign, so the bands alone don't settle it.", "The highest power factor is sought among the dopings of 10¹⁷ to 10²¹ per cm³ that give the coefficient the carriers' own sign, and leave the Fermi level within 0.5 eV of the overlap. At 300, 600 and 900 K it is still rising at one of those limits. At 300, 600 and 900 K its coefficient is under 100 μV/K in size, so the carriers' own conduction of heat would leave a poor thermoelectric.", "The remaining notes are on the crystal's structure and ground state.", "Learned potentials relaxed some other structures of this formula and put them higher, and DFT didn't calculate them, so one may still be lower."]}, "run_times": {"this_property": ["r²SCAN+SOC single point with band energies, 8 runs (6 atoms, 294 k-points): from 10 s (bands at 10 k-points) to 24 s (bands at 66 k-points) on 16 vCPUs (AMD EPYC), summing to 2.2 min.", "Gaussian-process model of a hybrid's correction to the bands, 3 runs: 1 to 2 s each on 4 vCPUs (Intel Xeon), summing to 5 s.", "HSE06+SOC single point with band energies, 2 runs (6 atoms, 32 k-points, light settings): 6.3 min (bands at 20 k-points) and 7.4 min (bands at 26 k-points) on 16 vCPUs (AMD EPYC).", "BoltzTraP2, band interpolation and Boltzmann transport (6 atoms, 8 bands, 451 irreducible k-points): 12 s on 4 vCPUs (Intel Xeon).", "BoltzTraP2, band interpolation and search for valleys (6 atoms, 8 bands, 451 irreducible k-points): 11 s on 4 vCPUs (Intel Xeon).", "Together these used 4.3 vCPU-hours."]}}